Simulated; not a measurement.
{"formula": "Rb2BaOsO6", "space_group": "R-3", "property": "spin–orbit splittings at the band edges", "method": {"name": "r²SCAN with spin–orbit coupling", "program": "dft", "known_error": "In our tests on 11 semiconductors with no atom heavier than tellurium, r²SCAN's split-off energies were typically 5% under the measured ones (in Carrier and Wei, arXiv:cond-mat/0403409), while its gaps are usually too narrow, and its spin splittings have had only one test against measurement (Sakano et al., arXiv:1205.3005)."}, "notes": ["The bands, and so the gap, were made self-consistent with spin–orbit coupling, with no atom moved.", "The crystal has an inversion, which with time reversal keeps every level twofold, so no band's spins are split.", "Coordinates of k are in the reciprocal axes of the conventional cell.", "The remaining notes are on the crystal's structure and ground state.", "The gap in r²SCAN is typically 20 to 30% too narrow, by our tests."], "structure": {"cell": {"a": 6.298, "c": 15.392}, "sites": [["Rb", "6c", 0, 0, 0.2502], ["Ba", "3a", 0, 0, 0], ["Os", "3b", 0, 0, 0.5], ["O", "18f", 0.0571, 0.5142, 0.236]], "relaxed_in": "r²SCAN", "starting_structure": "a calculated one from the Alexandria database"}, "values": {"r²SCAN_gap_without_the_coupling_eV": 1.34, "r²SCAN_gap_with_the_coupling_eV": 1.3, "valence_top_at": "Γ", "conduction_bottom_at": "zone-boundary point k = (0, 0.5, 1)", "valence_spin_splitting_meV": 0, "valence_spin_splitting_coefficient_α_eV_Å": 0, "conduction_spin_splitting_meV": 0, "conduction_spin_splitting_coefficient_α_eV_Å": 0}, "ground_state": {"method": "r²SCAN", "program": "dft", "energy_above_hull_meV_per_atom": 4, "magnetic_order": "none"}, "notes_on_the_results": {"notes": ["Without the coupling, the valence edge at Γ has three levels within 1.0 meV. With it, the second pair of levels there lies under 1 meV lower than the first, and the third 18 meV lower. The closest fit to one threefold level has a split-off energy of 18 meV. That doesn't count as a value, since unrelated levels can fit so small an energy by chance.", "Without the coupling, the conduction edge isn't a threefold level that lies clear of the other bands, so it gets no split-off energy."]}, "run_times": {"this_property": ["r²SCAN+SOC single point with band energies (10 atoms, 4×4×4 k-mesh, with a search for the band edges over many further k-points): 11 s on 16 vCPUs (Intel Xeon)."]}}